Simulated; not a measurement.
{"formula": "La2Pd5Au12", "space_group": "R-3m", "property": "relaxed structure and formation energy", "method": {"name": "r²SCAN", "program": "dft", "known_error": "On alloys and other crystals with few anions or none in our tests, it missed measured formation enthalpies by 0.05 eV per atom and volumes by 1.5% on average. Its competing phases and elements may have used any of our builds. Put on one zero, their energies agreed within 0.13 meV per atom in nine of ten, but about one magnetic run in fifty ended in another state."}, "notes": ["A learned potential took the relaxation's first steps, and DFT finished it. No distortion of lower symmetry was looked for, except any that an order of spins or orbitals brings, so the crystal may be unstable against one.", "The values with spin–orbit coupling rest on a further run, with no atom moved. All the others leave it out.", "The hull is built from a list of measured and predicted phases of these elements, in the same method. Most of those were relaxed by a learned potential and then loosely by DFT, which in a few left the potential's cell as it was.", "In our tests the cohesive energies of 22 transition metals missed by 0.4 eV per atom on average, and a compound carries its elements' errors in proportion.", "The states at the Fermi level are averaged over about 0.1 eV.", "A label such as Pd1 counts that element's sites, in the structure's order.", "The formation energy is relative to double hcp La, fcc Pd (ferromagnetic in r²SCAN, unlike the real metal; the moments lower that metal by about 10 meV per Pd atom) and fcc Au.", "Our list of phases has no other structure of this formula, so none was compared."], "values": {"formation_energy_eV_per_atom": -0.429, "energy_above_hull_meV_per_atom": 30, "cohesive_energy_eV_per_atom": 4.08, "band_gap_eV": 0.0, "states_at_fermi_level_per_eV_per_atom": 0.34, "unenhanced_sommerfeld_coefficient_mJ_per_K2_per_mol_of_atoms": 0.79, "density_g_per_cm3": 14.59, "volume_Å3_per_atom": 19.0, "magnetic_order": "none", "formation_energy_with_spin_orbit_eV_per_atom": -0.437, "band_gap_with_spin_orbit_eV": 0.0, "states_at_fermi_level_with_spin_orbit_per_eV_per_atom": 0.35, "dimensions_of_bonding": 3, "is_polar": false, "nearest_neighbours_Å": {"Pd–Au": 2.73, "Au–Au": 2.75, "Pd–Pd": 2.85, "La–Pd": 2.97}, "neighbours": {"La": "4 Pd (1 at 2.97 and 3 at 3.44 Å) and 12 Au (9 at 3.34 and 3 at 3.58 Å)", "Pd1": "4 Pd (1 at 2.85 and 3 at 2.88 Å), 1 La at 2.97 Å and 9 Au (3 at 2.97 and 6 at 3.19 Å)", "Pd2": "8 Au (4 at 2.73 and 4 at 2.76 Å), 2 Pd at 2.88 Å and 2 La at 3.44 Å [icosahedron]", "Au1": "4 Pd (2 at 2.73 and 2 at 3.19 Å), 6 Au (2 at 2.83, 2 at 2.85 and 2 at 2.91 Å) and 2 La at 3.34 Å", "Au2": "6 Au (2 at 2.75, 2 at 2.83 and 2 at 2.91 Å), 3 Pd (2 at 2.76 and 1 at 2.97 Å) and 2 La at 3.34 and 3.58 Å"}, "lowest_mixture_of_other_formulas": [{"formula": "LaPd2Au3", "space_group": "Imm2", "share_of_atoms": 0.632, "formation_energy_eV_per_atom": -0.694, "structure_is_by_analogy": true}, {"formula": "PdAu5", "space_group": "Cmmm", "share_of_atoms": 0.21, "formation_energy_eV_per_atom": -0.064, "structure_is_from": "Alexandria"}, {"formula": "PdAu8", "space_group": "I4/mmm", "share_of_atoms": 0.158, "formation_energy_eV_per_atom": -0.044, "structure_is_from": "OQMD"}], "energy_above_that_mixture_meV_per_atom": 30}, "structure": {"cell": {"a": 9.497, "c": 13.869}, "sites": [["La", "6c", 0, 0, 0.3167], ["Pd", "6c", 0, 0, 0.1029], ["Pd", "9d", 0.5, 0, 0.5], ["Au", "18f", 0.3005, 0, 0], ["Au", "18h", 0.1653, 0.8347, 0.485]], "relaxed_in": "r²SCAN", "before_relaxation": {"source": "a calculated one from the Alexandria database", "space_group": "R-3m", "cell": {"a": 9.597, "c": 13.97}, "sites": [["La", "6c", 0, 0, 0.3134], ["Pd", "6c", 0, 0, 0.1031], ["Pd", "9d", 0.5, 0, 0.5], ["Au", "18f", 0.3027, 0, 0], ["Au", "18h", 0.1658, 0.8342, 0.4862]]}}, "notes_on_the_results": {"notes": ["The relaxed crystal is itself among the listed phases, one from Alexandria.", "No lower state came from starting with parallel spins."]}, "run_times": {"relaxation_and_ground_state": ["The learned potential PET-MAD, first guess at the structure, which DFT may not use (19 atoms): 14 s on 4 vCPUs (Intel Xeon).", "r²SCAN single point, 2 runs (19 atoms): 32 s (108 k-points, light settings) and 38 s (32 k-points, spin-polarised) on 4 vCPUs (Intel Xeon).", "r²SCAN single point, 3 runs (19 atoms): from 13 s (108 k-points, spin-polarised, light settings) to 18 s (7×7×7 k-mesh) on 16 vCPUs (Intel Xeon), summing to 45 s.", "r²SCAN relaxation (19 atoms, 112 k-points, 6 steps): 19 s on 16 vCPUs (Intel Xeon).", "r²SCAN single point with band energies (19 atoms, 175 k-points, bands at 101 k-points): 31 s on 16 vCPUs (Intel Xeon).", "r²SCAN single point with density of states (19 atoms, 54 k-points, 432-point k-mesh for the density of states): 18 s on 16 vCPUs (Intel Xeon).", "r²SCAN+SOC single point with density of states (19 atoms, 54 k-points, 432-point k-mesh for the density of states): 98 s on 16 vCPUs (Intel Xeon).", "Together these used 62 vCPU-minutes."]}}